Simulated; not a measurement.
{"formula": "Lu2ZrO5", "space_group": "Cmcm", "property": "point defect", "of": {"defect": "O vacancy", "site": ["O", "8f", 0, 0.0481, 0.6182]}, "method": {"name": "DD-RSH-CAM supercell at one k-point, with the atoms held where r²SCAN left them after a search in PBEsol, and corrected for its size", "program": "VASP 6.6.1, with our DFT code for the band gap and the permittivities, and pydefect 0.10.1 for the correction", "known_error": "Seven anion vacancies' levels were 0.2 eV from measured ones on average."}, "notes": ["The remaining notes are on the crystal's structure and ground state.", "The gap in r²SCAN is typically 20 to 30% too narrow, by our tests."], "caution": "Some of these results are doubtful; see the notes after them.", "values": {"host_band_gap_eV": 7.36, "stable_charges": [2, 1, 0, -1, -2], "transition_levels": [{"charges": "+2/+1", "above_valence_band_eV": 4.29, "below_conduction_band_eV": 3.07}, {"charges": "+1/0", "above_valence_band_eV": 5.34, "below_conduction_band_eV": 2.02}, {"charges": "0/-1", "above_valence_band_eV": 6.6, "below_conduction_band_eV": 0.76}, {"charges": "-1/-2", "above_valence_band_eV": 7.33, "below_conduction_band_eV": 0.03}]}, "structure": {"cell": {"a": 4.059, "b": 10.937, "c": 10.772}, "sites": [["Lu", "8f", 0, 0.1397, 0.0641], ["Zr", "4c", 0, 0.8201, 0.25], ["O", "4c", 0, 0.2556, 0.25], ["O", "8f", 0, 0.0481, 0.6182], ["O", "8f", 0, 0.2948, 0.5828]], "relaxed_in": "r²SCAN", "starting_structure": "a calculated one, made by putting other elements into a structure from the Materials Project or the Crystallography Open Database and relaxing it with the learned potential PET-OMat"}, "ground_state": {"method": "r²SCAN", "program": "our DFT code", "energy_above_hull_meV_per_atom": 37, "magnetic_order": "none"}, "notes_on_the_results": {"notes": ["Charges from +2 to −2 were calculated, in a supercell of 80 atoms whose images lie 10.8 Å apart. There, at one mean-value k-point, away from Γ, VASP relaxed 13 defect structures with PBEsol, and then, with r²SCAN, the best at each charge that the defect held. A relaxation stops, often at its first step in the second functional, once it is predicted to gain under 4 meV more in the first or 8 meV in the second, and that gain is counted. One that runs out of steps may have up to 50 meV left. The size correction (after Kumagai and Oba) uses a static permittivity of 9.3 to 15.4 by axis. Of three sites it is on the one that is lowest at a charge of +2, by 0.53 and 0.57 eV in PBEsol. Its other charges were started only there, and on another site its levels may differ.", "VASP then ran DD-RSH-CAM on five of the defect's structures and on the perfect cell, with the atoms held. Those are the states that were stable in r²SCAN or might become so, and the hybrid hasn't tested any other charge. The valence-band top is the perfect cell's highest level, moved by r²SCAN's step from its k-point to the true top, and the gap of 7.4 eV is DD-RSH-CAM's by our DFT code. DD-RSH-CAM's share of exact exchange falls from 100% at short range to 27% at long range, which is the inverse of the crystal's electronic permittivity, and is half way between at 0.3 Å. Where a band edge is made of d levels whose shell isn't full, DD-RSH-CAM's gap can be far too wide: by 1 to 3 eV in the monoxides from MnO to NiO (Liu et al., 2020, J. Phys.: Condens. Matter 32, 015502). In our tests it is 0.7 eV too wide in TiO₂, whose shell is empty, and in LiCoO₂, whose cobalt has no moment, it is 6.5 eV where HSE06 gives 4.2.", "As the Fermi level rises through the gap, the defect's charge goes from +2 to +1, then 0, then −1, then −2. (+2/+1) lies 4.29 eV above the valence-band top and 3.07 eV below the conduction-band bottom. (+1/0) lies 5.34 eV above the valence-band top and 2.02 eV below the conduction-band bottom. (0/−1) lies 6.60 eV above the valence-band top and 0.76 eV below the conduction-band bottom. (−1/−2) lies 7.33 eV above the valence-band top and 0.03 eV below the conduction-band bottom.", "Counting from the valence-band top, the study from r²SCAN's energies, in HSE06's gap of 5.8 eV, has (+2/+1) at 3.09 eV; (+1/0) at 4.11 eV; (0/−1) at 5.23 eV. That puts (+2/+1) 2.71 eV, (+1/0) 1.69 eV and (0/−1) 0.57 eV below HSE06's conduction-band bottom.", "At a charge of +2, its nearest Zr (at first 2.02 Å away) moves about 0.3 Å outwards, and its 2 nearest Lu (at first 2.13 to 2.20 Å away) move about 0.25 Å outwards. At a charge of +1, with one unpaired electron and 68% of the atoms' spin on one Zr and two Lu, its nearest Zr (at first 2.02 Å away) moves about 0.1 Å outwards, and its 2 nearest Lu (at first 2.13 to 2.20 Å away) move about 0.1 Å outwards. At a charge of 0, its nearest Zr (at first 2.02 Å away) moves by under 0.05 Å on average, and its 2 nearest Lu (at first 2.13 to 2.20 Å away) move by under 0.05 Å on average. At a charge of −1, with one unpaired electron and 79% of the atoms' spin on one Zr, its nearest Zr (at first 2.02 Å away) moves about 0.15 Å inwards, and its 2 nearest Lu (at first 2.13 to 2.20 Å away) move about 0.05 Å inwards. At a charge of −2, its nearest Zr (at first 2.02 Å away) moves about 0.15 Å inwards, and its 2 nearest Lu (at first 2.13 to 2.20 Å away) move about 0.1 Å inwards.", "At a charge of −1, DD-RSH-CAM leaves a force of 0.8 eV/Å, net of any in the perfect cell, on an atom, so that state might gain up to some tenths of an eV by relaxing.", "That near the conduction-band bottom, and at so high a charge, (−1/−2) may not lie in the gap at all, given the error of the correction for the cell's size.", "In the study in r²SCAN, the last electron at a charge of −2 is bound hardly more deeply, if at all, than one that traps itself in the perfect crystal, which gains 0.21 eV with its self-interaction avoided. So it may belong or pass to the host, and that charge may not be stable."]}, "run_times": {"this_property": ["Our DFT code, r²SCAN DFPT permittivity and Born charges with their ground state (16 atoms, 48 k-points, further k-points of its own for the field's response): 57 s on 4 vCPUs (AMD EPYC 7R43).", "Our DFT code, RPA@r²SCAN dielectric matrix at one q-point with its ground state (16 atoms, 3 k-points, 998 empty bands, 150 eV screening cutoff): 23 s on 16 vCPUs (Intel Xeon).", "Our DFT code, DD-RSH-CAM single point (16 atoms, 24 k-points): 35 s on 16 vCPUs (AMD EPYC).", "Our DFT code, DD-RSH-CAM's screened stand-in single point with band energies (16 atoms, 24 k-points, bands at 3 k-points): 1.7 min on 16 vCPUs (AMD EPYC).", "Our DFT code, r²SCAN single point (16 atoms, 48 k-points): 6 s on 4 vCPUs (AMD EPYC 9R45).", "Our DFT code, HSE06 single point with band energies (16 atoms, 24 k-points, bands at 3 k-points): 78 s on 16 vCPUs (AMD EPYC).", "Our DFT code, r²SCAN single point with band energies (16 atoms, 96 k-points, bands at 4 k-points): 17 s on 4 vCPUs (AMD EPYC).", "Our DFT code, r²SCAN DFPT Γ-point phonons, permittivity and Born charges with their ground state (16 atoms, 48 k-points, further k-points of its own for the field's response): 3.4 min on 4 vCPUs (Intel Xeon Platinum 8488C).", "pydefect, finite-size charge corrections, 19 runs: 2 to 3 s each on 4 vCPUs (AMD EPYC), summing to 52 s.", "Its runs, timed or not, include those on the perfect crystal, and the semilocal search for the defect's structures."]}}